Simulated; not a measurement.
{"material": "Tl(0001) on NiSi₂(110) (fluorite structure)", "family": "metal films on silicides and a germanide", "design": {"metal": "Tl(0001)", "substrate": "NiSi2(110)"}, "interface": "Tl(0001) on NiSi₂(110) (fluorite structure)", "metal_structure": "hcp", "model": "A clean film on a clean face, at 0 K. It is strained to a common cell with at least six of its atoms to a layer, and never to a smaller one or a multiple of that, even where the two lattices match, so it usually meets the face at many different sites. The work of adhesion is the work to part them, or twice the metal's surface energy if that is less. The contact angle follows from it by the Young–Dupré equation.", "method": "r²SCAN+rVV10 with PAW at 450 eV, in the DFT code. The learned potential PET-MAD searched for the face's reconstruction and the film's placing, and DFT relaxed the lowest that it found, with the ceramic's lower half held and the film's outer layers rigid. There is no dipole correction. Each material's crystal and surface energy, and an insulator's band edges, were calculated once beforehand, and aren't among this design's timed runs.", "check_against_measurements": {"summary": "No measurement of wetting was found for these crystals, so the values are unchecked. On insulating oxides and halides, the same method's changes were 0.73 J/m² off, against 0.84 for predicting none.", "properties": {}}, "work_of_adhesion_J_per_m2": 0.94, "work_to_part_J_per_m2": 1.28, "work_to_part_before_sides_relax_J_per_m2": 1.36, "work_to_part_by_PET_MAD_J_per_m2": 0.89, "given_back_as_sides_relax_J_per_m2": {"film": 0.05, "ceramic": 0.03}, "contact_angle_degrees": 0, "metal_surface_energy_J_per_m2": 0.47, "ceramic_surface_energy_mean_of_both_faces_J_per_m2": 1.48, "first_layer_above_highest_ceramic_atom_angstrom": 2.65, "first_layer_to_nearest_ceramic_atom": {"Tl–Ni": {"least_angstrom": 2.76, "mean_angstrom": 3.31, "film_atoms": 10, "film_atoms_near_the_least": 5, "near_means_within_angstrom": 0.35}, "Tl–Si": {"least_angstrom": 2.87, "mean_angstrom": 3.03, "film_atoms": 10, "film_atoms_near_the_least": 8, "near_means_within_angstrom": 0.35}}, "in_the_top_angstrom_of_a_cell_of_the_bare_face": "2 Si and 1 Ni", "area_angstrom2": 102.2, "film_principal_strains": [0.0312, -0.06], "angle_as_laid_between_film_shortest_in_plane_bond_and_face_shortest_repeat_degrees": 8.9, "k_mesh": [4, 2, 1], "crystals": ["NiSi₂ is indexed in Fm-3m, with a = 5.376 Å, as DFT relaxed it. It started from the Crystallography Open Database's entry 1537763, which PET-MAD relaxed first."], "structure_relaxed_by_PET_MAD": {"cell_angstrom": [[3.802, 5.376, 0.0], [-11.405, 10.752, 0.0], [0.0, 0.0, 30.08]], "elements": ["Ni", "Ni", "Ni", "Ni", "Ni", "Si", "Si", "Si", "Si", "Si", "Si", "Si", "Si", "Si", "Si", "Ni", "Ni", "Ni", "Ni", "Ni", "Si", "Si", "Si", "Si", "Si", "Si", "Si", "Si", "Si", "Si", "Ni", "Ni", "Ni", "Ni", "Ni", "Si", "Si", "Si", "Si", "Si", "Si", "Si", "Si", "Si", "Si", "Ni", "Ni", "Ni", "Ni", "Ni", "Si", "Si", "Si", "Si", "Si", "Si", "Si", "Si", "Si", "Si", "Ni", "Ni", "Ni", "Ni", "Ni", "Si", "Si", "Si", "Si", "Si", "Si", "Si", "Si", "Si", "Si", "Tl", "Tl", "Tl", "Tl", "Tl", "Tl", "Tl", "Tl", "Tl", "Tl", "Tl", "Tl", "Tl", "Tl", "Tl", "Tl", "Tl", "Tl", "Tl", "Tl", "Tl", "Tl", "Tl", "Tl", "Tl", "Tl", "Tl", "Tl", "Tl", "Tl", "Tl", "Tl", "Tl", "Tl", "Tl", "Tl", "Tl", "Tl", "Tl", "Tl"], "positions_angstrom": [[-5.705, 13.44, 5.594], [-1.903, 8.063, 5.594], [-5.705, 8.063, 5.594], [1.898, 2.687, 5.594], [-1.903, 2.687, 5.594], [-7.606, 12.011, 5.5], [-3.804, 6.635, 5.5], [-3.804, 12.011, 5.5], [-0.002, 1.258, 5.5], [-0.002, 6.635, 5.5], [-7.606, 14.868, 5.5], [-3.804, 9.492, 5.5], [-7.606, 9.492, 5.5], [-0.002, 4.116, 5.5], [-3.804, 4.116, 5.5], [-7.602, 10.752, 7.509], [-3.801, 5.376, 7.509], [-3.801, 10.752, 7.509], [-11.404, 10.752, 7.509], [0.001, 5.376, 7.509], [-9.504, 9.407, 7.402], [-1.9, 9.407, 7.402], [-5.702, 9.407, 7.402], [1.901, 4.031, 7.402], [-1.9, 4.031, 7.402], [-5.702, 12.097, 7.402], [-1.901, 6.721, 7.402], [-5.702, 6.721, 7.402], [-9.504, 12.097, 7.402], [1.901, 6.721, 7.402], [-5.702, 13.44, 9.35], [-1.901, 8.064, 9.35], [-5.702, 8.064, 9.35], [1.901, 2.688, 9.35], [-1.901, 2.688, 9.35], [-7.603, 12.096, 9.35], [-3.802, 6.72, 9.35], [-3.802, 12.096, 9.35], [-0.0, 1.344, 9.35], [0.0, 6.72, 9.35], [-7.603, 14.785, 9.35], [-3.802, 9.408, 9.35], [-7.603, 9.408, 9.35], [-0.0, 4.032, 9.35], [-3.802, 4.032, 9.35], [-7.605, 10.747, 11.217], [-3.8, 5.381, 11.22], [-3.801, 10.748, 11.22], [3.802, 5.375, 11.217], [0.002, 5.379, 11.216], [-9.505, 9.4, 11.282], [-1.892, 9.402, 11.281], [-5.701, 9.397, 11.288], [1.903, 4.028, 11.278], [-1.893, 4.031, 11.274], [-5.707, 12.094, 11.273], [-1.897, 6.728, 11.287], [-5.705, 6.725, 11.284], [-9.503, 12.098, 11.279], [1.904, 6.725, 11.282], [-5.707, 13.424, 13.105], [-1.887, 8.07, 13.122], [-5.7, 8.055, 13.128], [-9.5, 13.44, 13.105], [-1.887, 2.7, 13.105], [-7.614, 12.049, 13.204], [-3.798, 6.685, 13.203], [-3.816, 12.048, 13.195], [0.006, 1.312, 13.19], [0.012, 6.687, 13.192], [-7.598, 14.816, 13.191], [-3.788, 9.44, 13.19], [-7.605, 9.431, 13.18], [0.021, 4.081, 13.201], [-3.774, 4.082, 13.191], [-2.104, 18.41, 15.835], [-4.164, 15.814, 15.939], [-7.57, 16.214, 15.932], [-5.67, 18.924, 15.851], [-9.273, 19.351, 15.804], [-12.777, 19.888, 15.791], [-7.249, 21.956, 15.992], [-10.607, 22.474, 15.996], [-2.496, 12.361, 15.83], [-0.889, 15.166, 15.925], [-1.132, 17.161, 18.937], [-3.01, 14.443, 18.943], [-6.406, 15.016, 18.957], [-4.539, 17.734, 18.919], [-7.955, 18.296, 18.85], [-11.39, 18.81, 18.847], [-6.001, 20.948, 19.007], [-9.439, 21.457, 19.025], [-12.921, 21.968, 18.946], [-11.014, 24.655, 18.923], [-2.393, 18.332, 21.822], [-4.294, 15.644, 21.822], [-7.716, 16.182, 21.822], [-5.815, 18.87, 21.822], [-9.236, 19.408, 21.822], [-12.658, 19.945, 21.822], [-7.335, 22.096, 21.822], [-10.757, 22.633, 21.822], [-2.773, 12.418, 21.822], [-0.873, 15.107, 21.822], [-0.746, 17.078, 24.58], [-2.647, 14.39, 24.58], [-6.068, 14.927, 24.58], [-4.167, 17.616, 24.58], [-7.589, 18.153, 24.58], [-11.01, 18.691, 24.58], [-5.688, 20.841, 24.58], [-9.109, 21.379, 24.58], [-12.531, 21.916, 24.58], [-10.63, 24.605, 24.58]]}, "structure_relaxed_by_DFT": {"cell_angstrom": [[3.802, 5.376, 0.0], [-11.405, 10.752, 0.0], [0.0, 0.0, 30.08]], "elements": ["Ni", "Ni", "Ni", "Ni", "Ni", "Si", "Si", "Si", "Si", "Si", "Si", "Si", "Si", "Si", "Si", "Ni", "Ni", "Ni", "Ni", "Ni", "Si", "Si", "Si", "Si", "Si", "Si", "Si", "Si", "Si", "Si", "Ni", "Ni", "Ni", "Ni", "Ni", "Si", "Si", "Si", "Si", "Si", "Si", "Si", "Si", "Si", "Si", "Ni", "Ni", "Ni", "Ni", "Ni", "Si", "Si", "Si", "Si", "Si", "Si", "Si", "Si", "Si", "Si", "Ni", "Ni", "Ni", "Ni", "Ni", "Si", "Si", "Si", "Si", "Si", "Si", "Si", "Si", "Si", "Si", "Tl", "Tl", "Tl", "Tl", "Tl", "Tl", "Tl", "Tl", "Tl", "Tl", "Tl", "Tl", "Tl", "Tl", "Tl", "Tl", "Tl", "Tl", "Tl", "Tl", "Tl", "Tl", "Tl", "Tl", "Tl", "Tl", "Tl", "Tl", "Tl", "Tl", "Tl", "Tl", "Tl", "Tl", "Tl", "Tl", "Tl", "Tl", "Tl", "Tl"], "positions_angstrom": [[-5.705, 13.44, 5.594], [-1.903, 8.063, 5.594], [-5.705, 8.063, 5.594], [1.898, 2.687, 5.594], [-1.903, 2.687, 5.594], [-7.606, 12.011, 5.5], [-3.804, 6.635, 5.5], [-3.804, 12.011, 5.5], [-0.002, 1.258, 5.5], [-0.002, 6.635, 5.5], [-7.606, 14.868, 5.5], [-3.804, 9.492, 5.5], [-7.606, 9.492, 5.5], [-0.002, 4.116, 5.5], [-3.804, 4.116, 5.5], [-7.602, 10.752, 7.509], [-3.801, 5.376, 7.509], [-3.801, 10.752, 7.509], [-11.404, 10.752, 7.509], [0.001, 5.376, 7.509], [-9.504, 9.407, 7.402], [-1.9, 9.407, 7.402], [-5.702, 9.407, 7.402], [1.901, 4.031, 7.402], [-1.9, 4.031, 7.402], [-5.702, 12.097, 7.402], [-1.901, 6.721, 7.402], [-5.702, 6.721, 7.402], [-9.504, 12.097, 7.402], [1.901, 6.721, 7.402], [-5.702, 13.44, 9.35], [-1.901, 8.064, 9.35], [-5.702, 8.064, 9.35], [1.901, 2.688, 9.35], [-1.901, 2.688, 9.35], [-7.603, 12.096, 9.35], [-3.802, 6.72, 9.35], [-3.802, 12.096, 9.35], [0.0, 1.344, 9.35], [0.0, 6.72, 9.35], [-7.603, 14.785, 9.35], [-3.802, 9.408, 9.35], [-7.603, 9.408, 9.35], [0.0, 4.032, 9.35], [-3.802, 4.032, 9.35], [-7.597, 10.744, 11.22], [-3.797, 5.381, 11.222], [-3.796, 10.747, 11.218], [3.807, 5.373, 11.221], [0.004, 5.38, 11.223], [-9.501, 9.402, 11.276], [-1.888, 9.404, 11.27], [-5.695, 9.397, 11.283], [1.904, 4.032, 11.269], [-1.891, 4.035, 11.263], [-5.705, 12.092, 11.264], [-1.897, 6.728, 11.28], [-5.704, 6.726, 11.275], [-9.497, 12.091, 11.27], [1.909, 6.72, 11.273], [-5.699, 13.426, 13.09], [-1.885, 8.075, 13.105], [-5.693, 8.053, 13.114], [-9.496, 13.438, 13.082], [-1.886, 2.699, 13.082], [-7.612, 12.066, 13.182], [-3.797, 6.697, 13.176], [-3.819, 12.058, 13.174], [0.002, 1.335, 13.161], [0.009, 6.712, 13.162], [-7.592, 14.791, 13.177], [-3.786, 9.433, 13.173], [-7.598, 9.414, 13.166], [0.027, 4.057, 13.188], [-3.768, 4.068, 13.179], [-2.132, 18.417, 15.832], [-4.222, 15.841, 15.877], [-7.599, 16.271, 15.861], [-5.697, 18.993, 15.837], [-9.292, 19.445, 15.773], [-12.808, 19.917, 15.748], [-7.244, 22.035, 15.912], [-10.627, 22.518, 15.924], [-2.541, 12.362, 15.789], [-0.952, 15.144, 15.86], [-1.102, 17.072, 18.75], [-3.001, 14.367, 18.734], [-6.384, 14.956, 18.751], [-4.484, 17.661, 18.748], [-7.878, 18.259, 18.639], [-11.322, 18.795, 18.626], [-5.956, 20.921, 18.779], [-9.378, 21.438, 18.799], [-12.88, 21.92, 18.725], [-10.971, 24.607, 18.725], [-2.434, 18.369, 21.527], [-4.335, 15.681, 21.527], [-7.756, 16.218, 21.527], [-5.855, 18.907, 21.527], [-9.277, 19.444, 21.527], [-12.698, 19.982, 21.527], [-7.376, 22.132, 21.527], [-10.797, 22.67, 21.527], [-2.814, 12.455, 21.527], [-0.913, 15.143, 21.527], [-0.787, 17.114, 24.285], [-2.687, 14.426, 24.285], [-6.109, 14.964, 24.285], [-4.208, 17.652, 24.285], [-7.629, 18.19, 24.285], [-11.051, 18.727, 24.285], [-5.729, 20.878, 24.285], [-9.15, 21.416, 24.285], [-12.571, 21.953, 24.285], [-10.671, 24.641, 24.285]]}, "work_of_adhesion_is_capped": "The calculated work to part is larger than the metal's own work of cohesion, so the work of adhesion is the latter. The work to part is the interface's, and a margin of under about 0.1 J/m² doesn't settle which would break first.", "run_times": ["search of a film's placings with PET-MAD (115 atoms): 63 s on 16 vCPUs (AMD EPYC).", "r²SCAN+rVV10 relaxation of a slab, 5 runs (40 to 115 atoms): 52 to 230 s each on 16 vCPUs (AMD EPYC, Intel Xeon)."]}